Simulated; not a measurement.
{"formula": "Rb2LiBiF6", "space_group": "Fm-3m", "property": "band gap", "method": {"name": "HSE06, without phonons or spin–orbit coupling, but for the values that name the coupling", "program": "dft", "known_error": "In our tests on 56 compounds of Tl, Pb or Bi, HSE06 without spin–orbit coupling missed the measured gap by 0.5 eV on average, and was usually too wide."}, "notes": ["HSE06's band edges were sought on its k-mesh, at points where the ground state's bands lie at or near their edges, and where its own levels pointed to a narrower gap. So a place that symmetry doesn't fix is usually taken from those bands, and is only rough.", "The change that spin–orbit coupling makes to the gap is from HSE06 made self-consistent with it.", "In our tests on 16 gaps under 4 eV, HSE06 with the coupling was 0.2 eV narrower than measured on average, and it can be 1 eV narrower in an ionic crystal.", "Coordinates of k are in the reciprocal axes of the conventional cell."], "values": {"band_gap_eV": 6.41, "gap_type": "indirect", "valence_top_at": "X", "conduction_bottom_at": "near k = (0.23, 0.23, 0.23)", "least_direct_gap_eV": 6.74, "least_direct_gap_at": "L", "band_gap_with_spin_orbit_eV": 5.07, "least_direct_gap_with_spin_orbit_eV": 5.54}, "structure": {"cell": {"a": 8.665}, "sites": [["Rb", "8c", 0.25, 0.25, 0.25], ["Li", "4a", 0, 0, 0], ["Bi", "4b", 0.5, 0.5, 0.5], ["F", "24e", 0.2397, 0, 0]], "relaxed_in": "r²SCAN", "starting_structure": "a calculated one from the Materials Project"}, "ground_state": {"method": "r²SCAN", "program": "dft", "energy_above_hull_meV_per_atom": 39, "band_gap_eV": 5.53, "band_gap_with_spin_orbit_eV": 4.2, "magnetic_order": "none"}, "run_times": {"this_property": ["HSE06 single point with band energies, 3 runs (10 atoms, 3×3×3 k-mesh): from 6 s (bands at 1 k-point) to 11 s (bands at 5 k-points) on 16 vCPUs (Intel Xeon), summing to 23 s.", "HSE06+SOC single point with band energies (10 atoms, 3×3×3 k-mesh, bands at 3 k-points): 61 s on 16 vCPUs (Intel Xeon).", "Together these used 22 vCPU-minutes."]}}